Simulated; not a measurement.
{"formula": "Zn3(VO)2(PO4)4", "space_group": "Fmm2", "property": "phonon spectrum", "method": {"name": "harmonic phonons by finite displacements in r²SCAN", "program": "Our DFT code for the forces and phonopy 4.13 for the dynamical matrices, with our own scripts for the force constants, their interpolation and the sums", "known_error": "In our tests of r²SCAN, 11 of 136 crystals with a measured structure had an imaginary mode, and in 7 crystals whose lowest mode was at 20i to 73i cm⁻¹, VASP's lay within 9 cm⁻¹ of it. Those tests had phonopy's usual interpolation, and not this one, which hasn't been tested against measurement. It's least sure for the softest sound waves, which it can make too stiff or too soft, above all in layers, chains or molecules."}, "notes": ["The force constants are from frozen waves at 5 distinct wavevectors, on a superlattice that is at least 15 Å across.", "The LO–TO splitting is from Born charges and ε∞ found by perturbation theory in our DFT code with r²SCAN.", "The optical frequencies at Γ are without the shift of the longitudinal modes.", "The zone's boundary is listed only where a wave doubles the cell.", "A negative frequency is an imaginary one.", "Wavevectors q are in the reciprocal axes of the conventional cell.", "The remaining notes are on the crystal's structure and ground state.", "The gap in r²SCAN is typically 20 to 30% too narrow, by our tests."], "caution": "Some of these results are doubtful; see the notes after them.", "structure": {"cell": {"a": 12.156, "b": 12.318, "c": 9.282}, "sites": [["Zn", "4a", 0, 0, 0], ["Zn", "8c", 0, 0.119, 0.3936], ["V", "8b", 0.25, 0.25, 0.2121], ["P", "8c", 0, 0.1889, 0.7412], ["P", "8d", 0.1953, 0, 0.2383], ["O", "8b", 0.25, 0.25, 0.0437], ["O", "8c", 0, 0.1161, 0.8673], ["O", "8c", 0, 0.1416, 0.5935], ["O", "8d", 0.1109, 0, 0.3637], ["O", "8d", 0.1398, 0, 0.0939], ["O", "16e", 0.0985, 0.2274, 0.2623], ["O", "16e", 0.2318, 0.1027, 0.7586]], "relaxed_in": "r²SCAN", "starting_structure": "a calculated one from the Alexandria database"}, "values": {"has_imaginary_modes": true, "most_imaginary_frequency_cm-1": -38, "most_imaginary_at": "q = (1/2, 1/2, 1/2)", "highest_frequency_cm-1": 1354, "optical_frequencies_at_gamma_cm-1": [-14, 49, 58, 75, 89, 103, 104, 111, 131, 135, 138, 142, 144, 151, 159, 176, 183, 186, 189, 190, 198, 209, 228, 251, 256, 269, 273, 279, 282, 300, 310, 314, 316, 332, 332, 362, 370, 382, 392, 399, 404, 412, 422, 430, 443, 462, 464, 485, 508, 544, 552, 561, 561, 572, 576, 609, 612, 635, 658, 675, 834, 860, 903, 924, 938, 939, 978, 990, 1008, 1015, 1064, 1104, 1154, 1166, 1181, 1188, 1298, 1323], "highest_longitudinal_frequency_at_gamma_cm-1": 1354, "frequencies_at_zone_boundary_cm-1": {"q = (1/2, 1/2, 1/2)": [-38, 46, 61, 65, 67, 69, 80, 86, 94, 99, 115, 124, 128, 134, 141, 143, 147, 160, 175, 179, 183, 193, 195, 205, 214, 243, 252, 256, 259, 277, 286, 289, 297, 299, 309, 323, 328, 332, 337, 377, 379, 408, 411, 417, 426, 429, 436, 451, 456, 476, 490, 526, 530, 556, 559, 565, 568, 591, 596, 627, 633, 666, 676, 852, 855, 924, 927, 940, 956, 977, 999, 1004, 1024, 1085, 1087, 1154, 1173, 1182, 1210, 1296, 1337], "q = (0, 0, 1)": [-30, 35, 48, 49, 53, 66, 79, 86, 106, 107, 117, 122, 124, 126, 143, 144, 151, 164, 168, 172, 180, 185, 199, 199, 238, 239, 246, 260, 267, 276, 281, 293, 293, 302, 319, 320, 320, 341, 360, 371, 390, 399, 402, 408, 413, 421, 432, 443, 459, 470, 480, 512, 542, 549, 558, 562, 572, 577, 609, 614, 639, 663, 682, 833, 863, 903, 928, 937, 945, 982, 985, 1025, 1044, 1078, 1090, 1144, 1168, 1188, 1213, 1290, 1340], "q = (0, 1, 0)": [-29, 31, 31, 58, 59, 66, 66, 84, 90, 99, 99, 124, 125, 137, 139, 140, 155, 164, 175, 175, 188, 192, 202, 208, 219, 238, 243, 250, 263, 279, 285, 292, 300, 313, 315, 315, 317, 335, 369, 376, 382, 395, 406, 413, 416, 428, 443, 446, 458, 459, 473, 519, 544, 548, 560, 567, 568, 590, 612, 616, 644, 662, 686, 834, 886, 906, 930, 931, 970, 982, 985, 1011, 1046, 1072, 1091, 1163, 1167, 1180, 1209, 1291, 1335], "q = (1, 0, 0)": [4, 32, 45, 49, 52, 70, 84, 85, 102, 106, 110, 115, 126, 128, 128, 141, 143, 175, 183, 183, 184, 190, 199, 210, 211, 228, 239, 262, 270, 284, 285, 293, 295, 303, 305, 309, 325, 341, 372, 373, 394, 394, 405, 415, 417, 427, 442, 448, 457, 457, 468, 530, 541, 558, 558, 558, 576, 581, 611, 615, 639, 661, 686, 833, 906, 907, 926, 932, 972, 977, 1001, 1004, 1033, 1065, 1096, 1153, 1173, 1191, 1193, 1299, 1325]}, "dispersion_cm-1": {"(ζ, 0, 0)": {"ζ = 0": [-14, 0, 0, 0, 50, 58, 75, 89, 103, 104, 113, 131, 135, 138, 142, 144, 151, 159, 176, 183, 189, 190, 198, 199, 209, 228, 254, 256, 269, 273, 281, 282, 300, 310, 316, 332, 333, 336, 365, 370, 390, 392, 399, 410, 412, 422, 443, 462, 464, 485, 508, 519, 548, 552, 561, 561, 574, 576, 609, 612, 637, 658, 675, 860, 897, 903, 924, 939, 971, 990, 1008, 1009, 1015, 1064, 1104, 1165, 1166, 1181, 1188, 1298, 1323], "ζ = 1/2*": [-10, 21, 30, 53, 60, 72, 84, 89, 103, 104, 118, 120, 128, 131, 135, 142, 156, 156, 179, 182, 190, 191, 195, 202, 212, 228, 253, 259, 267, 275, 284, 288, 295, 304, 306, 321, 325, 338, 369, 373, 390, 394, 405, 413, 415, 424, 442, 454, 458, 484, 488, 524, 539, 554, 560, 561, 575, 577, 610, 614, 639, 668, 673, 845, 900, 906, 925, 937, 972, 983, 1003, 1005, 1028, 1064, 1100, 1157, 1172, 1188, 1190, 1298, 1324], "ζ = 1": [4, 32, 45, 49, 52, 70, 84, 85, 102, 106, 110, 115, 126, 128, 128, 141, 143, 175, 183, 183, 184, 190, 199, 210, 211, 228, 239, 262, 270, 284, 285, 293, 295, 303, 305, 309, 325, 341, 372, 373, 394, 394, 405, 415, 417, 427, 442, 448, 457, 457, 468, 530, 541, 558, 558, 558, 576, 581, 611, 615, 639, 661, 686, 833, 906, 907, 926, 932, 972, 977, 1001, 1004, 1033, 1065, 1096, 1153, 1173, 1191, 1193, 1299, 1325]}, "(0, ζ, 0)": {"ζ = 0": [-14, 0, 0, 0, 49, 58, 75, 90, 103, 104, 111, 131, 135, 138, 143, 145, 151, 159, 176, 185, 186, 189, 190, 199, 209, 237, 251, 256, 273, 274, 279, 282, 302, 310, 314, 323, 332, 333, 362, 370, 382, 399, 404, 412, 421, 430, 432, 443, 462, 485, 508, 544, 552, 552, 561, 562, 572, 576, 609, 612, 635, 658, 687, 833, 860, 923, 938, 939, 978, 990, 1008, 1015, 1034, 1064, 1104, 1154, 1166, 1188, 1205, 1300, 1323], "ζ = 1/2*": [-16, 30, 33, 38, 58, 71, 81, 87, 96, 111, 113, 121, 123, 133, 136, 148, 153, 165, 165, 187, 189, 193, 195, 203, 213, 238, 246, 252, 267, 279, 284, 287, 300, 311, 311, 324, 327, 333, 339, 373, 374, 404, 410, 421, 425, 430, 435, 443, 460, 471, 511, 513, 545, 550, 560, 565, 567, 593, 600, 630, 632, 659, 687, 834, 867, 925, 928, 937, 973, 986, 997, 1009, 1044, 1068, 1096, 1159, 1166, 1185, 1207, 1294, 1330], "ζ = 1": [-29, 31, 31, 58, 59, 66, 66, 84, 90, 99, 99, 124, 125, 137, 139, 140, 155, 164, 175, 175, 188, 192, 202, 208, 219, 238, 243, 250, 263, 279, 285, 292, 300, 313, 315, 315, 317, 335, 369, 376, 382, 395, 406, 413, 416, 428, 443, 446, 458, 459, 473, 519, 544, 548, 560, 567, 568, 590, 612, 616, 644, 662, 686, 834, 886, 906, 930, 931, 970, 982, 985, 1011, 1046, 1072, 1091, 1163, 1167, 1180, 1209, 1291, 1335]}, "(0, 0, ζ)": {"ζ = 0": [-14, 0, 0, 0, 49, 58, 75, 89, 103, 104, 111, 134, 135, 138, 142, 144, 158, 159, 176, 183, 186, 189, 191, 198, 213, 228, 251, 256, 269, 279, 282, 282, 300, 314, 315, 316, 332, 346, 362, 370, 382, 392, 399, 404, 412, 422, 430, 446, 462, 464, 485, 508, 544, 552, 561, 564, 572, 576, 610, 612, 635, 660, 675, 833, 860, 903, 924, 938, 939, 978, 990, 1008, 1027, 1071, 1104, 1154, 1172, 1181, 1220, 1298, 1354], "ζ = 1/2*": [-38, 29, 40, 48, 51, 67, 83, 84, 93, 104, 109, 127, 130, 133, 143, 146, 149, 166, 174, 177, 179, 186, 193, 200, 228, 240, 244, 264, 267, 277, 280, 282, 295, 307, 319, 319, 336, 336, 361, 371, 386, 399, 402, 409, 410, 421, 432, 445, 461, 470, 483, 510, 542, 555, 557, 565, 568, 577, 610, 612, 639, 662, 680, 835, 860, 905, 926, 937, 942, 981, 987, 1023, 1025, 1081, 1097, 1149, 1174, 1176, 1218, 1295, 1349], "ζ = 7/12*": [-39, 32, 44, 47, 50, 71, 83, 84, 95, 104, 108, 125, 127, 132, 145, 146, 147, 168, 171, 174, 179, 186, 195, 200, 231, 242, 243, 264, 267, 277, 281, 281, 294, 305, 320, 320, 332, 337, 361, 371, 387, 399, 402, 409, 411, 421, 433, 444, 461, 470, 482, 511, 542, 554, 558, 563, 569, 577, 609, 612, 639, 662, 681, 835, 861, 905, 926, 936, 942, 981, 987, 1025, 1027, 1084, 1094, 1148, 1173, 1178, 1217, 1293, 1347], "ζ = 1": [-30, 35, 48, 49, 53, 66, 79, 86, 106, 107, 117, 122, 124, 126, 143, 144, 151, 164, 168, 172, 180, 185, 199, 199, 238, 239, 246, 260, 267, 276, 281, 293, 293, 302, 319, 320, 320, 341, 360, 371, 390, 399, 402, 408, 413, 421, 432, 443, 459, 470, 480, 512, 542, 549, 558, 562, 572, 577, 609, 614, 639, 663, 682, 833, 863, 903, 928, 937, 945, 982, 985, 1025, 1044, 1078, 1090, 1144, 1168, 1188, 1213, 1290, 1340]}}, "density_of_states": {"bin_width_cm-1": 100, "percent_of_modes": [10, 17, 12, 10, 12, 9, 6, 0, 2, 7, 5, 4, 2, 1], "percent_imaginary": 1.2}, "mean_frequency_cm-1": null, "zero_point_energy_meV_per_atom": null, "vibrational_entropy_J_per_K_mol_atoms": null, "isochoric_heat_capacity_J_per_K_mol_atoms": null}, "ground_state": {"method": "r²SCAN", "program": "our DFT code", "energy_above_hull_meV_per_atom": 48, "magnetic_order": "none"}, "notes_on_the_results": {"notes": ["For the interpolation, each force constant, apart from the dipoles' part, which is summed by Ewald's method, is shared among its pair's periodic images, with weights that fall as the seventh power of their distance, and the shares are then adjusted to meet Born and Huang's conditions of rotational invariance and zero stress. That leaves the modes at the superlattice's own wavevectors as they were calculated.", "There are imaginary modes at 4 of the 5 wavevectors that were calculated. The lowest calculated mode is 38i cm⁻¹ at q = (1/2, 1/2, 1/2). It has 75% of its kinetic energy on O and 14% on Zn. O moves furthest. So the crystal would distort at 0 K, unless zero-point motion prevents it. Heat can make such a structure stable, which harmonic phonons can't show.", "The sums over the modes don't count as values, since they need every mode to be real. With every imaginary mode, which is 1.2% of all, taken as a real one of the same size, the sums over the zone give a mean frequency of 474 cm⁻¹, a zero-point energy of 88.2 meV per atom, and at 298 K an entropy of 18.8 and a heat capacity of 16.6 J/(K·mol of atoms). The lowest gap in the spectrum runs from 644 to 658 cm⁻¹.", "The dispersion's lines are in the reciprocal axes of the conventional cell, and run from Γ up to the wave that doubles the primitive cell. A point with * is interpolated, which is least sure for the lowest branches, and can make a real mode imaginary, or an imaginary one real. At ζ = 0 the longitudinal modes have their shift for that direction."]}, "run_times": {"this_property": ["Our DFT code, r²SCAN single point (27 atoms, 4×4×4 k-mesh): 36 s on 4 vCPUs (AMD EPYC).", "Our DFT code, r²SCAN single point, 200 runs: from 13 s (27 atoms, 4×4×4 k-mesh) to 49 s (54 atoms, 32 k-points) on 16 vCPUs (AMD EPYC), summing to 89 min.", "Our DFT code, r²SCAN DFPT permittivity and Born charges with their ground state (27 atoms, 4×4×4 k-mesh, further k-points of its own for the field's response): 49 s on 16 vCPUs (AMD EPYC).", "phonopy, phonon spectrum and thermal properties from given force constants (27 atoms): 9 s on 4 vCPUs (AMD EPYC).", "phonopy, phonon spectrum and thermal properties from given force constants (27 atoms): 78 s on 1 vCPU (Intel Xeon).", "phonopy, phonon density of states from given force constants (27 atoms): 20 s on 1 vCPU (Intel Xeon).", "phonopy, phonon dispersion from given force constants (27 atoms): 1 s on 1 vCPU (Intel Xeon).", "Together these used 24 vCPU-hours."]}}